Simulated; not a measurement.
{"material": "amorphous Zr₇₃Ta₂₀Fe₇", "nominal_atomic_percent": {"Fe": 7.0, "Ta": 20.0, "Zr": 73.0}, "how_its_cells_were_made": "The learned potential PET-OMat-S 1.0 cooled 6 melts of about 100 atoms (starting temperature 2100 to 2500 K) at 16 to 59 K/ps, with its pressure corrected to DFT's, to 45% of their starting temperature, and then to 300 K in a few ps. VASP, in r²SCAN at one k-point, with collinear spin from a ferromagnetic start, then relaxed each glass's atoms and volume at 0 K. So fast a quench leaves more disorder than a real glass has, and the composition may really crystallise or unmix.", "cell": "Number 1 of 6. One cell's values scatter about the glass's.", "atoms_in_the_cell": {"Fe": 7, "Ta": 20, "Zr": 73}, "structure": {"method": "A learned potential's quench, relaxed in r²SCAN by VASP.", "cubic_cell_side_angstrom": 12.876, "positions_angstrom": {"Fe": [[7.92, 0.43, 8.22], [0.67, 2.84, 3.25], [4.39, 4.94, 12.12], [0.57, 3.93, 8.65], [2.99, 9.65, 6.69], [6.67, 11.56, 9.05], [1.54, 1.05, 5.34]], "Ta": [[5.11, 0.63, 8.34], [7.47, 3.1, 8.88], [1.78, 7.98, 1.84], [4.87, 2.77, 9.98], [5.54, 12.09, 3.75], [1.05, 10.26, 0.49], [10.73, 7.66, 10.8], [12.53, 12.43, 9.44], [4.07, 0.86, 5.73], [3.44, 10.55, 2.23], [8.44, 11.91, 1.54], [9.91, 12.61, 11.88], [2.64, 12.56, 0.14], [12.77, 12.84, 12.29], [10.79, 3.77, 3.9], [4.98, 11.18, 6.48], [2.12, 1.17, 10.45], [4.41, 12.57, 10.86], [10.64, 11.83, 3.76], [8.02, 10.98, 4.24]], "Zr": [[9.71, 2.93, 11.75], [12.57, 9.77, 8.33], [5.72, 2.3, 3.6], [10.52, 5.93, 6.18], [0.37, 8.01, 6.08], [11.8, 10.22, 11.17], [4.65, 10.01, 9.3], [9.54, 2.73, 6.51], [7.0, 0.65, 5.97], [5.17, 7.89, 7.1], [3.9, 7.26, 10.97], [10.48, 9.43, 5.45], [3.98, 9.82, 12.52], [6.9, 4.11, 11.75], [2.61, 11.19, 4.71], [9.79, 8.12, 8.04], [2.71, 5.56, 7.15], [12.85, 9.5, 3.36], [4.35, 7.23, 1.65], [12.02, 5.31, 11.49], [11.18, 11.06, 1.11], [6.49, 7.29, 12.35], [4.12, 2.32, 12.71], [8.96, 3.91, 1.74], [1.19, 2.4, 0.46], [6.44, 9.71, 1.72], [5.2, 5.78, 4.59], [2.39, 8.12, 8.53], [11.89, 7.8, 0.74], [10.91, 1.4, 1.49], [10.01, 1.19, 9.24], [7.92, 4.37, 4.62], [5.75, 4.5, 1.59], [7.67, 1.68, 0.82], [10.86, 4.17, 8.75], [5.47, 3.43, 6.78], [12.72, 6.53, 8.71], [2.31, 4.53, 10.31], [6.89, 10.95, 11.71], [1.89, 5.59, 0.13], [10.58, 6.61, 3.37], [7.35, 6.73, 2.37], [12.13, 4.51, 1.48], [5.5, 5.51, 9.23], [0.01, 11.45, 5.79], [0.66, 5.87, 3.83], [9.03, 9.41, 12.37], [8.79, 5.73, 10.04], [10.03, 12.31, 6.64], [8.73, 1.29, 3.68], [2.66, 2.5, 7.85], [9.3, 10.94, 9.5], [9.35, 6.29, 0.12], [2.89, 4.33, 2.32], [0.02, 3.99, 6.14], [5.42, 12.54, 0.89], [1.88, 10.91, 10.55], [3.17, 1.06, 2.78], [7.63, 5.81, 7.27], [2.83, 7.77, 4.7], [12.66, 1.37, 7.53], [0.59, 12.59, 2.53], [7.19, 0.89, 10.83], [2.94, 3.46, 4.97], [5.28, 9.14, 4.33], [12.51, 2.44, 10.68], [7.27, 8.39, 9.67], [2.38, 12.1, 7.84], [9.38, 9.08, 2.55], [11.83, 1.34, 4.64], [8.02, 7.7, 5.08], [7.57, 10.15, 7.05], [1.01, 7.94, 11.37]]}}, "density": {"method": "The volume that VASP's r²SCAN gave after the learned potential's quench.", "known_error": "Against 31 measured amorphous metals it was 3% high on average, and its root-mean-square error in a change was 9%.", "g_per_cm3": 8.3}}